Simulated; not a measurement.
{"formula": "SnGeO4", "space_group": "Cmmm", "property": "point defect", "of": {"defect": "Sb on Sn's site"}, "method": {"name": "r²SCAN supercell at one k-point, searched from several starting structures in PBEsol, relaxed in VASP, given its energies by single points in our DFT code, corrected for its size, and set against HSE06's band edges", "program": "VASP 6.6.1 for the supercells' structures, with our DFT code for their energies, our DFT code for the band edges and the permittivity, and pydefect 0.10.1 for the correction", "known_error": "Twenty donors' levels were 0.15 eV from measured ones on average, but the seven deeper than 0.1 eV were 0.4 off and the worst 1.4; formation energies were 0.5 eV off for Schottky and Frenkel pairs, nearly all in halides, and a like calculation of neutral oxygen vacancies was 0.8 eV off. All those tests but the oxygen vacancies' had VASP's energies for the supercells, and not our DFT code's. The cells weren't relaxed again in our DFT code, which would usually change the energies only slightly."}, "notes": ["Charges from +1 to −1 were calculated, in a supercell of 78 atoms whose images lie 9.7 Å apart. There, at one mean-value k-point, away from Γ, VASP relaxed eight defect structures with PBEsol, and then, with r²SCAN, the best at each charge that the defect held. A relaxation stops, often at its first step in the second functional, once it is predicted to gain under 4 meV more in the first or 8 meV in the second, and that gain is counted. One that runs out of steps may have up to 50 meV left. The size correction (after Kumagai and Oba) uses a static permittivity of 11.7 to 13.8 by axis.", "The remaining notes are on the crystal's structure and ground state.", "The gap of an oxide of Zn, Cd, In or tetravalent Sn in r²SCAN is often half the real one."], "caution": "Some of these results are doubtful; see the notes after them.", "values": {"host_band_gap_eV": 2.97, "stable_charges": [1, 0], "further_charges_may_be_stable": true, "transition_levels": [{"charges": "+1/0", "above_valence_band_eV": 2.95, "below_conduction_band_eV": 0.02, "kind": "shallow donor"}], "formation_energy_with_fermi_level_at_valence_band_top_eV": {"+1": -2.63, "0": 0.32}, "formation_energy_with_fermi_level_in_mid_gap_eV": -1.15, "growth_for_these_energies": {"favours_the_defect": "most", "chemical_potentials_from_elements_at_0_K_eV": {"Sb": -0.57, "Sn": -1.68}, "in_equilibrium_with": ["the phases into which the crystal would decompose, in its place", "solid GeO₂ from the Materials Project", "solid SbO₂ from the Materials Project"]}}, "structure": {"cell": {"a": 6.428, "b": 6.545, "c": 3.043}, "sites": [["Sn", "2a", 0, 0, 0], ["Ge", "2c", 0.5, 0, 0.5], ["O", "4h", 0.2084, 0, 0.5], ["O", "4i", 0, 0.3166, 0]], "relaxed_in": "r²SCAN", "starting_structure": "a calculated one from the Open Quantum Materials Database"}, "ground_state": {"method": "r²SCAN", "program": "our DFT code", "energy_above_hull_meV_per_atom": 51, "magnetic_order": "none"}, "notes_on_the_results": {"notes": ["Aligned by the mean electrostatic potential, HSE06's valence-band top lies 0.91 eV below r²SCAN's, and its conduction-band bottom 0.23 eV above r²SCAN's, whose gap is 1.82 eV with the supercell's settings. These values leave out spin–orbit coupling, which hardly changes the ground state's gap. Unless it is said below, a deep level stays put while those edges move, so its depth changes by that edge's shift.", "The formation energies and levels are from single points in our DFT code with r²SCAN, at the same k-point, on the structures that VASP relaxed: the perfect cell's and the defect's at a charge of +1. The elements' energies are our DFT code's too, as the chemical potentials are. The structures, the spins, the orbitals that decide which states count and the band masses are VASP's. So are r²SCAN's own gap and band edges above.", "The level (+1/0) is shallow: no deeper state of its electron was found by a search that began in PBEsol, and a hydrogen-like model with a calculated band mass of 0.23 free-electron masses binds it by roughly 0.02 eV.", "At a charge of +1, it has 6 O at 1.96 to 2.00 Å, where Sn had 6 O at 2.03 to 2.07 Å.", "These energies put the crystal 51 meV per atom above its competing phases of other formulas, so it is taken as level with them, which narrows the chemical potentials' range or fixes them.", "At a charge of −1 the extra electrons spread widely from each of the search's usual starting structures that settled in PBEsol, whose conduction band lies too low. So four distorted starting structures were relaxed again at a k-point where that band lies 1.05 eV higher. None gave a settled structure with those electrons localised in the gap. A DX centre isn't ruled out.", "O₂ is taken as no richer than at 1000 K and 1 bar, and all else is at 0 K. With the Fermi level less than 2.63 eV above the valence-band top its energy is below zero, so it would form until it had pushed the Fermi level back. No growth is in equilibrium with so unstable a crystal. Its own atoms' chemical potentials are on average 0.05 eV higher than those that are used, and one element's may be several times that, which would shift the formation energies, but not the levels.", "Only the nearest neighbours are listed, so longer bonds may be left out. HSE06 often makes so wide a gap too narrow, by a few tenths of an eV or, in the widest, by over 2 eV, so levels may lie further from one edge or both than is given, and one just inside the true gap may be missed. The edges' error also passes into the formation energies of charged states, and of those with a shallow or localised carrier."]}, "run_times": {"this_property": ["Our DFT code, r²SCAN single point, 3 runs: from 4 s (6 atoms, 128 k-points) to 31 s (78 atoms, 1 k-point, charged cell) on 4 vCPUs (Intel Xeon), summing to 57 s.", "Our DFT code, HSE06 single point (6 atoms, 128 k-points): 8 s on 16 vCPUs (Intel Xeon).", "Our DFT code, r²SCAN single point with band energies (6 atoms, 432 k-points, bands at 4 k-points): 6 s on 4 vCPUs (Intel Xeon 6975P-C).", "Our DFT code, r²SCAN DFPT Γ-point phonons, permittivity and Born charges with their ground state (6 atoms, 216 k-points, further k-points of its own for the field's response): 48 s on 4 vCPUs (Intel Xeon 6975P-C).", "pydefect, finite-size charge corrections, 9 runs: 1 to 2 s each on 4 vCPUs (AMD EPYC), summing to 17 s.", "Its runs, timed or not, include those on the perfect crystal, and any on an element, but not those behind its hull of competing phases."]}}